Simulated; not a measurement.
{"material": "amorphous Zr₁O₁.₇₁N₀.₁₉ on monolayer WSe₂", "family": "amorphous insulators on monolayer channels", "design": {"channel": "WSe2", "host": "Zr", "guest": null, "share": 0.4, "nitrogen": 0.1}, "what": "one periodic stack of amorphous Zr₁O₁.₇₁N₀.₁₉ and monolayer WSe₂, with two interfaces", "formula": "W12Zr41H8N8O74Se24", "method": "A stack is periodic, with one perfect trigonal prismatic sheet of 12 formula units between the two faces of a film of the insulator. The film was melted and quenched alone by the learned potential PET-MAD, with every mass set to 25 u, and four hydrogens on each face, which extra anions balance (two H₂O in an oxide). Restraints kept it within 21 Å, the anions apart, and each hydrogen on an anion near its face. That potential, with D3's dispersion, laid the sheet on the film and set the stack's height. Then r²SCAN+rVV10 relaxed its atoms for up to about eight steps at Γ, and r²SCAN at one other k-point lined up the sheet and the film's middle by the potentials at their atoms. The insulator's edges are medians over 6 cells of the glass alone, which PET-MAD quenched and r²SCAN relaxed. They are from PBE0 with 1/ε∞ of exact exchange, in one snapshot of PET-MAD's zero-point and 300 K vibrations. The sheet is cut from the 2H crystal, as r²SCAN+rVV10 relaxes that. Its edges are the free sheet's in HSE06, each moved as spin–orbit coupling moves r²SCAN's. The code is our DFT code, but for the crystal, the spin–orbit shifts and the glass's ε∞, which are VASP's.", "check_against_measurements": {"summary": "This method failed its check, against 20 barriers for holes by photoemission on MoS₂ and WS₂ of one or more layers. A change of insulator was 1.31 eV off (root mean square), where 0.5 was allowed and predicting no change gives 1.28. The values were 1.0 eV off, and the worst, one each of TiO₂ and ZnO, 2.5 eV. Three changes of channel on silica were 0.95 eV off, against 0.57. Six conduction edges by internal photoemission were from 0.4 eV too low to 1.4 eV too high. These figures are from before hydrogen was tethered to the anions in the melt. The channel's gap, which the barrier for electrons subtracts, is unchecked, as are the density, the permittivity and the bonds.", "properties": {}}, "caveats": ["The barriers rest on the dipoles of the film's faces, which the potential and the assumed amount of hydrogen set, and the standard errors leave that out. The potential feels no long-range field, and nothing keeps a film unpolarised. So a stack's barriers are for the film's middle, between faces whose own can differ by 2 eV. An insulator that is grown on a sheet may meet it quite differently, and its screening of the sheet's gap isn't included.", "A stack has a gap if r²SCAN gives it over 0.3 eV at its one k-point. The others are averaged in, and the mean is unsound if they are the majority.", "By our own rule, a cell is partly crystallised if its cations' strongest Bragg peak is over half a perfect crystal's. Glassy ones have 0.15 to 0.4 of it, and some lie between.", "The hybrid's gaps of these glasses can miss those of real films by about 2 eV either way. Silica's is 9.9 eV against a measured 8.9 (Afanas'ev and Stesmans, 2000).", "The quick quench leaves defects in some films, such as molecules of water, or silicon with under four anions."], "this_stack": {"electron_barrier_ev": 1.234, "hole_barrier_ev": 1.741, "r2scan_gap_at_one_k_point_ev": 2.285}, "mean_of_all_stacks": {"electron_barrier_ev": 0.784, "hole_barrier_ev": 2.19, "percent_with_a_gap": 100.0}, "partly_crystallised": false, "strongest_bragg_peak_of_the_cations": 0.42, "closest_pair_across_without_hydrogen": {"atoms": "Se–O", "angstrom": 3.01}, "hydrogens_on_no_anion": 0, "oxygens_with_two_or_more_hydrogens": 0, "quench_ps": 14.1, "structure_from_learned_potential": {"lattice_angstrom": [[11.424, 0.0, 0.0], [-5.712, 9.894, 0.0], [0.0, 0.0, 24.729]], "sites_fractional": [["W", 0.1531, 0.6487, 0.075], ["Se", 0.8196, 0.3153, 0.0073], ["Se", 0.822, 0.3168, 0.1425], ["W", 0.3186, 0.9808, 0.0762], ["Se", 0.9875, 0.6496, 0.0077], ["Se", 0.9867, 0.6484, 0.1426], ["W", 0.1535, 0.1491, 0.0749], ["Se", 0.8213, 0.8161, 0.0078], ["Se", 0.8202, 0.8151, 0.1427], ["W", 0.3206, 0.482, 0.0742], ["Se", 0.9869, 0.1477, 0.0072], ["Se", 0.9873, 0.1497, 0.1423], ["W", 0.4871, 0.8153, 0.0759], ["Se", 0.1537, 0.4825, 0.0072], ["Se", 0.1514, 0.4796, 0.1406], ["W", 0.4877, 0.3181, 0.0749], ["Se", 0.1543, 0.9816, 0.0082], ["Se", 0.153, 0.9829, 0.1429], ["W", 0.6546, 0.6492, 0.0749], ["Se", 0.3207, 0.315, 0.0073], ["Se", 0.3206, 0.3165, 0.1418], ["W", 0.8212, 0.9823, 0.0755], ["Se", 0.4879, 0.65, 0.0078], ["Se", 0.4876, 0.6479, 0.1419], ["W", 0.6564, 0.1497, 0.0758], ["Se", 0.321, 0.8161, 0.0084], ["Se", 0.319, 0.8141, 0.143], ["W", 0.8209, 0.4826, 0.0749], ["Se", 0.4866, 0.147, 0.0103], ["Se", 0.4884, 0.1518, 0.1414], ["W", 0.9869, 0.8154, 0.0754], ["Se", 0.6544, 0.4827, 0.0074], ["Se", 0.6545, 0.483, 0.1424], ["W", 0.9858, 0.3142, 0.0741], ["Se", 0.6542, 0.982, 0.0091], ["Se", 0.6542, 0.9822, 0.143], ["O", 0.5305, 0.9027, 0.3112], ["O", 0.1452, 0.7853, 0.6216], ["N", 0.034, 0.5067, 0.3179], ["Zr", 0.7761, 0.3445, 0.4951], ["Zr", 0.1074, 0.4851, 0.4987], ["Zr", 0.0461, 0.6009, 0.6715], ["N", 0.2928, 0.623, 0.2526], ["O", 0.0855, 0.8593, 0.5156], ["Zr", 0.8283, 0.2499, 0.6369], ["Zr", 0.8437, 0.8093, 0.3718], ["Zr", 0.5077, 0.8436, 0.8098], ["O", 0.7485, 0.1495, 0.726], ["O", 0.2124, 0.4624, 0.5573], ["Zr", 0.2227, 0.4951, 0.3206], ["Zr", 0.3209, 0.759, 0.432], ["Zr", 0.274, 0.9908, 0.7737], ["O", 0.6572, 0.6505, 0.4028], ["O", 0.7338, 0.344, 0.7969], ["O", 0.8218, 0.6628, 0.7798], ["O", 0.7691, 0.3401, 0.5749], ["O", 0.0817, 0.4152, 0.8271], ["O", 0.316, 0.2845, 0.5339], ["O", 0.6794, 0.1167, 0.4899], ["O", 0.8984, 0.1084, 0.6601], ["O", 0.4457, 0.0122, 0.2497], ["N", 0.5153, 0.7843, 0.4288], ["Zr", 0.7092, 0.498, 0.3888], ["O", 0.1111, 0.9292, 0.8207], ["O", 0.4032, 0.8335, 0.595], ["Zr", 0.2112, 0.9879, 0.6527], ["N", 0.7029, 0.8977, 0.5301], ["Zr", 0.2471, 0.8454, 0.551], ["N", 0.5502, 0.2482, 0.515], ["O", 0.0397, 0.9601, 0.3588], ["Zr", 0.1731, 0.0847, 0.5135], ["O", 0.6117, 0.423, 0.3199], ["Zr", 0.234, 0.5081, 0.764], ["O", 0.9807, 0.0357, 0.5388], ["Zr", 0.4388, 0.7615, 0.6607], ["O", 0.715, 0.4967, 0.4811], ["O", 0.4153, 0.9721, 0.3879], ["Zr", 0.5448, 0.1129, 0.7046], ["O", 0.8179, 0.1259, 0.5721], ["N", 0.4734, 0.1942, 0.766], ["O", 0.2485, 0.6263, 0.6922], ["O", 0.3185, 0.7007, 0.3501], ["O", 0.4098, 0.1486, 0.3241], ["O", 0.9351, 0.3058, 0.4857], ["O", 0.2217, 0.1137, 0.7249], ["Zr", 0.8461, 0.9504, 0.6003], ["Zr", 0.4996, 0.104, 0.4548], ["Zr", 0.8834, 0.3071, 0.3589], ["O", 0.9917, 0.4307, 0.6335], ["O", 0.2819, 0.0362, 0.573], ["N", 0.9645, 0.5078, 0.7427], ["Zr", 0.0851, 0.1731, 0.6964], ["Zr", 0.6981, 0.6262, 0.6396], ["Zr", 0.0462, 0.1393, 0.3817], ["O", 0.5935, 0.1055, 0.6209], ["O", 0.8701, 0.4586, 0.4025], ["O", 0.9051, 0.7005, 0.4292], ["O", 0.4954, 0.5665, 0.5137], ["Zr", 0.5011, 0.3969, 0.4932], ["Zr", 0.7719, 0.4928, 0.7405], ["O", 0.2414, 0.1945, 0.3678], ["O", 0.6487, 0.9078, 0.6352], ["O", 0.3471, 0.9565, 0.7004], ["Zr", 0.4166, 0.3445, 0.3349], ["Zr", 0.904, 0.3224, 0.778], ["O", 0.1817, 0.5384, 0.4237], ["O", 0.4855, 0.6202, 0.6366], ["O", 0.6953, 0.8769, 0.7918], ["O", 0.9584, 0.5407, 0.5151], ["O", 0.3141, 0.3891, 0.7598], ["O", 0.5679, 0.9799, 0.8799], ["O", 0.2248, 0.6913, 0.5058], ["O", 0.1703, 0.8027, 0.4118], ["O", 0.1815, 0.8322, 0.3099], ["O", 0.0969, 0.8469, 0.7205], ["O", 0.4244, 0.9322, 0.5001], ["Zr", 0.747, 0.9588, 0.7182], ["O", 0.0644, 0.2982, 0.3381], ["Zr", 0.3564, 0.4455, 0.5911], ["O", 0.4974, 0.3707, 0.4139], ["O", 0.8672, 0.1414, 0.4006], ["O", 0.9467, 0.0203, 0.7493], ["O", 0.2925, 0.0739, 0.4513], ["Zr", 0.9602, 0.8523, 0.7684], ["Zr", 0.5347, 0.7352, 0.3518], ["O", 0.2886, 0.3642, 0.2743], ["Zr", 0.9087, 0.6851, 0.5086], ["Zr", 0.2445, 0.0024, 0.3697], ["O", 0.5318, 0.8949, 0.7247], ["O", 0.8523, 0.5965, 0.6635], ["Zr", 0.4122, 0.3134, 0.7202], ["Zr", 0.5623, 0.0971, 0.3256], ["O", 0.521, 0.2406, 0.8896], ["Zr", 0.5856, 0.1674, 0.8351], ["O", 0.722, 0.8275, 0.322], ["O", 0.4106, 0.5258, 0.3481], ["O", 0.5955, 0.4848, 0.704], ["O", 0.6937, 0.3139, 0.6763], ["Zr", 0.026, 0.6584, 0.3638], ["Zr", 0.3344, 0.8085, 0.2804], ["Zr", 0.86, 0.0851, 0.4857], ["O", 0.7882, 0.1878, 0.8432], ["O", 0.4237, 0.189, 0.6571], ["O", 0.5594, 0.448, 0.5911], ["Zr", 0.632, 0.7439, 0.4754], ["O", 0.2698, 0.3183, 0.6536], ["O", 0.0447, 0.3098, 0.7313], ["O", 0.4246, 0.972, 0.8089], ["O", 0.0832, 0.165, 0.4585], ["O", 0.8306, 0.9074, 0.4396], ["N", 0.3621, 0.6578, 0.8091], ["O", 0.6481, 0.2199, 0.3982], ["O", 0.7856, 0.8143, 0.675], ["Zr", 0.5956, 0.9812, 0.5591], ["O", 0.0562, 0.0188, 0.6383], ["Zr", 0.5716, 0.2761, 0.5988], ["O", 0.862, 0.6528, 0.333], ["O", 0.7998, 0.7254, 0.5676], ["O", 0.7536, 0.2179, 0.3013], ["H", 0.0094, 0.5113, 0.2785], ["H", 0.3966, 0.0571, 0.2399], ["H", 0.302, 0.586, 0.2167], ["H", 0.2208, 0.2888, 0.2541], ["H", 0.6267, 0.9883, 0.9094], ["H", 0.4901, 0.2158, 0.9264], ["H", 0.7905, 0.1066, 0.8515], ["H", 0.096, 0.4691, 0.8588]]}, "structure_after_r2scan": {"lattice_angstrom": [[11.424, 0.0, 0.0], [-5.712, 9.894, 0.0], [0.0, 0.0, 24.729]], "sites_fractional": [["W", 0.1781, 0.6344, 0.0735], ["Se", 0.8442, 0.3016, 0.0051], ["Se", 0.8457, 0.3019, 0.1408], ["W", 0.3452, 0.969, 0.074], ["Se", 0.0121, 0.6355, 0.0061], ["Se", 0.0115, 0.6341, 0.1413], ["W", 0.1789, 0.1353, 0.0731], ["Se", 0.8459, 0.8018, 0.006], ["Se", 0.8452, 0.8014, 0.1416], ["W", 0.3449, 0.4683, 0.0729], ["Se", 0.0114, 0.1337, 0.0056], ["Se", 0.0123, 0.1358, 0.1407], ["W", 0.5115, 0.8018, 0.0741], ["Se", 0.1782, 0.4686, 0.0052], ["Se", 0.1761, 0.4653, 0.1398], ["W", 0.5127, 0.3031, 0.0726], ["Se", 0.1788, 0.968, 0.0061], ["Se", 0.1785, 0.9695, 0.1413], ["W", 0.6792, 0.6355, 0.0735], ["Se", 0.345, 0.3019, 0.0052], ["Se", 0.3462, 0.3022, 0.1405], ["W", 0.8454, 0.9677, 0.0738], ["Se", 0.5123, 0.6361, 0.006], ["Se", 0.5116, 0.6343, 0.141], ["W", 0.6795, 0.1356, 0.0734], ["Se", 0.3451, 0.8021, 0.0064], ["Se", 0.3439, 0.802, 0.1412], ["W", 0.8449, 0.4681, 0.0732], ["Se", 0.5115, 0.1335, 0.0063], ["Se", 0.5141, 0.1385, 0.1402], ["W", 0.0119, 0.8019, 0.0739], ["Se", 0.6795, 0.4699, 0.0054], ["Se", 0.6786, 0.4683, 0.1409], ["W", 0.0106, 0.3009, 0.0724], ["Se", 0.6787, 0.9676, 0.0066], ["Se", 0.679, 0.969, 0.1415], ["O", 0.5185, 0.9027, 0.3091], ["O", 0.1418, 0.7897, 0.6225], ["N", 0.0244, 0.5084, 0.3182], ["Zr", 0.7699, 0.3489, 0.4981], ["Zr", 0.1019, 0.4897, 0.4991], ["Zr", 0.0401, 0.5994, 0.6693], ["N", 0.2854, 0.6211, 0.2532], ["O", 0.0804, 0.8649, 0.5177], ["Zr", 0.8185, 0.2499, 0.6384], ["Zr", 0.8358, 0.8121, 0.3713], ["Zr", 0.5075, 0.8525, 0.8098], ["O", 0.7448, 0.1521, 0.7269], ["O", 0.2099, 0.4683, 0.5569], ["Zr", 0.2124, 0.4939, 0.3223], ["Zr", 0.3142, 0.7637, 0.4318], ["Zr", 0.2729, 0.0007, 0.7738], ["O", 0.6495, 0.6537, 0.4025], ["O", 0.7316, 0.3498, 0.7969], ["O", 0.8219, 0.6654, 0.7803], ["O", 0.7569, 0.3415, 0.5773], ["O", 0.0769, 0.4215, 0.8279], ["O", 0.3116, 0.2874, 0.5353], ["O", 0.6739, 0.1218, 0.4903], ["O", 0.8913, 0.1086, 0.6605], ["O", 0.4245, 0.0086, 0.2494], ["N", 0.5092, 0.7893, 0.4271], ["Zr", 0.7011, 0.5003, 0.3892], ["O", 0.1139, 0.9352, 0.8231], ["O", 0.3981, 0.836, 0.5951], ["Zr", 0.2086, 0.993, 0.6532], ["N", 0.6968, 0.9017, 0.5296], ["Zr", 0.2439, 0.85, 0.5517], ["N", 0.543, 0.2504, 0.5147], ["O", 0.0315, 0.9622, 0.3591], ["Zr", 0.1675, 0.0887, 0.514], ["O", 0.6035, 0.4238, 0.3209], ["Zr", 0.2266, 0.5178, 0.7638], ["O", 0.9753, 0.0422, 0.5396], ["Zr", 0.4351, 0.7635, 0.6605], ["O", 0.7091, 0.5013, 0.4823], ["O", 0.4072, 0.975, 0.3877], ["Zr", 0.5397, 0.119, 0.7094], ["O", 0.8087, 0.1286, 0.5732], ["N", 0.4646, 0.208, 0.7692], ["O", 0.2415, 0.629, 0.6906], ["O", 0.3104, 0.7033, 0.3505], ["O", 0.3994, 0.1504, 0.324], ["O", 0.9291, 0.3102, 0.4889], ["O", 0.217, 0.1211, 0.7268], ["Zr", 0.8384, 0.9494, 0.5996], ["Zr", 0.4964, 0.1066, 0.4544], ["Zr", 0.8703, 0.3078, 0.358], ["O", 0.9845, 0.4294, 0.6312], ["O", 0.2845, 0.0426, 0.5739], ["N", 0.9604, 0.506, 0.7409], ["Zr", 0.0777, 0.1738, 0.6959], ["Zr", 0.6908, 0.6266, 0.6395], ["Zr", 0.0364, 0.1412, 0.3825], ["O", 0.5853, 0.1059, 0.6239], ["O", 0.8609, 0.4606, 0.4031], ["O", 0.8979, 0.7062, 0.43], ["O", 0.4915, 0.5722, 0.5135], ["Zr", 0.497, 0.402, 0.494], ["Zr", 0.7686, 0.4965, 0.7396], ["O", 0.2317, 0.1963, 0.3683], ["O", 0.6434, 0.909, 0.6343], ["O", 0.343, 0.9627, 0.7013], ["Zr", 0.4074, 0.3454, 0.3359], ["Zr", 0.8996, 0.3227, 0.7793], ["O", 0.1723, 0.5412, 0.4234], ["O", 0.481, 0.6214, 0.6369], ["O", 0.6919, 0.8798, 0.7925], ["O", 0.9518, 0.5453, 0.5165], ["O", 0.3177, 0.4091, 0.7602], ["O", 0.5512, 0.9876, 0.8803], ["O", 0.2189, 0.695, 0.5059], ["O", 0.1623, 0.8058, 0.413], ["O", 0.1698, 0.8302, 0.3111], ["O", 0.0947, 0.857, 0.7223], ["O", 0.4193, 0.9343, 0.4997], ["Zr", 0.7425, 0.959, 0.7177], ["O", 0.0532, 0.2989, 0.3383], ["Zr", 0.35, 0.4472, 0.5917], ["O", 0.4897, 0.3739, 0.4146], ["O", 0.8616, 0.1504, 0.4029], ["O", 0.9408, 0.0188, 0.749], ["O", 0.2849, 0.076, 0.4517], ["Zr", 0.9589, 0.8566, 0.7717], ["Zr", 0.5254, 0.7369, 0.3502], ["O", 0.2781, 0.3652, 0.2754], ["Zr", 0.9032, 0.6904, 0.509], ["Zr", 0.2353, 0.0053, 0.3707], ["O", 0.5291, 0.893, 0.724], ["O", 0.8483, 0.5985, 0.6631], ["Zr", 0.4066, 0.3234, 0.7215], ["Zr", 0.5502, 0.096, 0.3237], ["O", 0.5266, 0.261, 0.8942], ["Zr", 0.584, 0.1836, 0.838], ["O", 0.7146, 0.8317, 0.3217], ["O", 0.4014, 0.5271, 0.3495], ["O", 0.5934, 0.492, 0.7052], ["O", 0.6845, 0.3153, 0.6785], ["Zr", 0.0181, 0.6609, 0.3646], ["Zr", 0.3208, 0.8058, 0.2799], ["Zr", 0.8545, 0.0913, 0.4865], ["O", 0.7831, 0.197, 0.8467], ["O", 0.4158, 0.1933, 0.6598], ["O", 0.5528, 0.448, 0.5914], ["Zr", 0.6255, 0.7492, 0.4743], ["O", 0.2608, 0.3222, 0.6547], ["O", 0.0403, 0.3094, 0.7334], ["O", 0.4512, 0.0005, 0.7977], ["O", 0.0789, 0.1688, 0.4589], ["O", 0.8252, 0.9148, 0.4385], ["N", 0.351, 0.6718, 0.8084], ["O", 0.6399, 0.2196, 0.396], ["O", 0.7786, 0.8152, 0.6742], ["Zr", 0.5898, 0.9847, 0.5599], ["O", 0.0536, 0.0225, 0.6378], ["Zr", 0.5564, 0.2701, 0.599], ["O", 0.8536, 0.6551, 0.334], ["O", 0.7953, 0.7317, 0.5682], ["O", 0.7424, 0.2146, 0.3001], ["H", 0.9996, 0.5125, 0.2787], ["H", 0.3725, 0.0523, 0.2425], ["H", 0.3092, 0.5816, 0.2214], ["H", 0.2065, 0.2862, 0.2581], ["H", 0.5955, 0.99, 0.9137], ["H", 0.4461, 0.246, 0.9126], ["H", 0.7846, 0.1187, 0.86], ["H", 0.0912, 0.474, 0.8602]]}, "definitions": "The barrier for holes is the channel's valence edge less the insulator's, and that for electrons is the insulator's conduction edge less the channel's. By our own rule, the glass's valence edge passes over one filled level for every 20 anions, which in oxides usually puts it 0.2 to 0.7 eV under the highest, and with nitrogen can put it further. Its conduction edge passes over up to as many empty levels that are spread over fewer than ten atoms.", "run_times": ["r²SCAN and HSE06 on the channel in our DFT code, 2 runs (3 to 12 atoms): 24 to 45 s each on 16 vCPUs (AMD EPYC, Intel Xeon).", "melt, quench and vibrations of the glass with PET-MAD, 6 runs (99 atoms): 1,173 to 2,043 s each on 4 vCPUs (AMD EPYC, Intel Xeon).", "r²SCAN relaxation of the glass in our DFT code, 6 runs (99 atoms): 108 to 392 s each on 16 vCPUs (AMD EPYC).", "levels of the glass in our DFT code, once with HSE06 and twice with dielectric-dependent PBE0, 6 runs (99 atoms): 217 to 528 s each on 16 vCPUs (AMD EPYC, Intel Xeon).", "melt and quench of the film with PET-MAD, 16 runs (131 atoms): 1,052 to 2,752 s each on 4 vCPUs (AMD EPYC, Intel Xeon).", "relaxation of the sheet on the film with PET-MAD and D3, 16 runs (167 atoms): 321 to 885 s each on 4 vCPUs (AMD EPYC, Intel Xeon).", "r²SCAN+rVV10 relaxation of the stack in our DFT code, 16 runs (167 atoms): 103 to 234 s each on 16 vCPUs (AMD EPYC, Intel Xeon)."]}